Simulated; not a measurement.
{"formula": "ZnGaSn2", "space_group": "R3m", "property": "Bader charges", "method": {"name": "r²SCAN, with Bader's analysis of the density", "program": "our DFT code", "known_error": "In our tests on over 100 crystals, our DFT code's and VASP's mean charges of an element differed by 0.01 e in the median, and by about 0.3 e at most, in perchlorates, where our DFT code's match a calculation with all the electrons."}, "notes": ["A Bader charge is not an oxidation state: in a salt it's usually smaller, and in an alloy it also counts how the atoms share the space.", "Our own script averages the atoms' charges, and gives any maximum of the density on a bond between two like atoms of a non-metal or metalloid to those atoms.", "Electrons between the atoms, as in an electride, count as an atom's unless the density has a maximum there.", "The values leave out spin–orbit coupling.", "The remaining notes are on the crystal's structure and ground state.", "r²SCAN puts grey tin, the reference for Sn, about 0.1 eV per atom too far below white tin, the metal (against the real difference in Mehl et al., arXiv:2010.07168). So a metal's formation energy can be about 0.1 eV too high for each Sn atom, as our fit to measured intermetallics also finds, with a wide scatter. That changes its energy above the hull only where elemental Sn is a competing phase."], "structure": {"cell": {"a": 4.297, "c": 17.61}, "sites": [["Zn", "3a", 0, 0, 0], ["Ga", "3a", 0, 0, 0.1593], ["Sn", "3a", 0, 0, 0.4105], ["Sn", "3a", 0, 0, 0.5852]], "relaxed_in": "r²SCAN", "starting_structure": "a calculated one from the Alexandria database"}, "values": {"mean_charges_e": {"Zn": 0.0, "Ga": -0.05, "Sn": 0.02}, "mean_basin_volumes_Å3": {"Zn": 17.8, "Ga": 21.8, "Sn": 27.1}}, "ground_state": {"method": "r²SCAN", "program": "our DFT code", "energy_above_hull_meV_per_atom": 150, "magnetic_order": "none"}, "run_times": {"this_property": ["Our DFT code, r²SCAN single point with Bader charges (4 atoms, 2,560 k-points): 92 s on 4 vCPUs (Intel Xeon)."]}}